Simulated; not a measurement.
{"formula": "Nb2MoPd", "space_group": "P4/mmm", "property": "optical response and colour of a metal", "method": {"name": "r²SCAN", "program": "dft", "known_error": "In our tests on 21 metals, its reflectance near 633 nm missed the measured one by 4 percentage points in the median, but by 19 to 28 in copper, TiN and AuAl₂, and in an earlier test by 38 in VN."}, "notes": ["The spectrum is that of independent particles, without local fields or spin–orbit coupling. The free electrons' damping isn't calculated, but taken as 0.1 eV. The transitions between bands are smeared by 0.1 eV, and their lifetimes, which would smooth peaks and dips, are left out.", "A reflectance is a flat surface's at normal incidence, and the colour is that of its mirror reflection in daylight. They and ε are means over polarisations. The film is free-standing and has that mean ε, and the sunlight is AM1.5G. The sphere is far smaller than the wavelength, and a value for a range is a mean over photon energy.", "The lowest plasmon is taken as the first energy at which ε₁ rises through zero with an ε₂ under 2, or under 5 if that zero is sharp. The strongest peak of energy loss can lie far higher. Over 8 eV ε₁ often grazes zero, so the plasmon can be many eV wide, and another zero could have counted. Its energy hasn't been tested against measurement."], "values": {"unscreened_plasma_energy_of_free_electrons_eV": 5.42, "least_unscreened_plasma_energy_over_polarisations_eV": 5.08, "polarisation_of_plasmon_and_onset": "along c", "lowest_plasmon_eV": 11.41, "interband_onset_eV": null, "reflectance_percent": {"450 nm": 64, "550 nm": 62, "633 nm": 58, "650 nm": 58}, "permittivity_at_633_nm": {"ε1": 7.8, "ε2": 33}, "interband_ε2": {"0.5 eV": 67, "0.75 eV": 55, "1 eV": 37, "1.25 eV": 27, "1.5 eV": 26, "2 eV": 33, "3 eV": 20, "5 eV": 15}, "colour_CIELAB": {"L*": 82, "a*": -1, "b*": -2, "C*": 2}, "sunlight_absorbed_by_an_opaque_piece_percent": 37, "daylight_through_a_10_nm_film_percent": 12, "width_of_hyperbolic_range_eV": 0.0, "absorption_of_a_small_sphere_in_water_um2_per_um3": {"400 to 700 nm": 9.0, "700 to 1350 nm": 4.4}, "mean_interband_ε2_from_800_to_2500_nm": 41}, "structure": {"cell": {"a": 3.255, "c": 6.292}, "sites": [["Nb", "2g", 0, 0, 0.2376], ["Mo", "1c", 0.5, 0.5, 0], ["Pd", "1d", 0.5, 0.5, 0.5]], "relaxed_in": "r²SCAN", "starting_structure": "a calculated one from the Alexandria database"}, "ground_state": {"method": "r²SCAN", "program": "dft", "energy_above_hull_meV_per_atom": 85, "magnetic_order": "none"}, "notes_on_the_results": {"notes": ["The free electrons' plasma energy is 5.42 eV (5.1 across c and 6.0 along c). The plasmon is given for light polarised along c, where the crystal conducts best. That polarisation's ε₁ first rises through zero at 1.25 eV, but with an ε₂ of 24 that is too damped to count as a plasmon. The lowest zero that is sharp, or has little loss, is the plasmon at 11.41 eV.", "Up to 8 eV, the mean ε₂ of the transitions between bands has a local peak of 36 at 2.2 eV. For light polarised along c, the ε₂ of the transitions between bands is already over 1 at 0.3 eV, the lowest energy that is looked at, so no onset is given. A clear window, in which it stays under 1 just above the plasmon, is looked for only where the plasmon lies under 5 eV.", "The absorption of a small sphere of it in water has no strong, clear peak between 0.5 and 5 eV, but rises to 35 μm² per μm³ by 5 eV. The sphere's plasmon needs ε₁ near −3.5 and a small ε₂.", "From 2.27 eV to 2.51 eV, ε₁ is negative for one polarisation and positive for another, and that is the widest of several such stretches. But to count as hyperbolic it has to be larger in size than ε₂ in both, and no such range is 0.05 eV wide. Within that stretch it comes nearest at 2.44 eV, where ε is 1.0 + 32i across c and −3.7 + 30i along c."]}, "run_times": {"this_property": ["r²SCAN single point with independent-particle optics (4 atoms, 968 k-points, 484-point k-mesh for the optics, 71 bands, k·p interpolation between the k-points): 31 s on 4 vCPUs (AMD EPYC)."]}}